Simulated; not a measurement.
{"formula": "Li2ZnW2O8", "space_group": "P-1", "property": "band gap", "method": {"name": "HSE06, without phonons or spin–orbit coupling, but for the values that name the coupling", "program": "dft"}, "notes": ["The change that spin–orbit coupling makes to the gap is from HSE06 made self-consistent with it.", "Coordinates of k are in the reciprocal axes of the conventional cell."], "values": {"band_gap_eV": 4.86, "gap_type": "indirect", "valence_top_at": "zone-boundary point k = (0.5, −0.5, 0)", "conduction_bottom_at": "zone-boundary point k = (0.5, 0, 0)", "least_direct_gap_eV": 4.99, "least_direct_gap_at": "zone-boundary point k = (0.5, 0, 0)", "band_gap_with_spin_orbit_eV": 4.85, "least_direct_gap_with_spin_orbit_eV": 4.97}, "structure": {"cell": {"a": 4.915, "b": 5.641, "c": 5.871, "alpha": 108.65, "beta": 91.88, "gamma": 115.9}, "sites": [["Li", "2i", 0.4742, 0.9327, 0.2538], ["Zn", "1a", 0, 0, 0], ["W", "2i", 0.2356, 0.4639, 0.6654], ["O", "2i", 0.0144, 0.7498, 0.19], ["O", "2i", 0.0529, 0.7216, 0.6648], ["O", "2i", 0.4541, 0.2764, 0.5449], ["O", "2i", 0.4666, 0.2398, 0.0795]], "relaxed_in": "r²SCAN", "starting_structure": "a calculated one from the Open Quantum Materials Database"}, "ground_state": {"method": "r²SCAN", "program": "dft", "energy_above_hull_meV_per_atom": 0, "band_gap_eV": 3.69, "band_gap_with_spin_orbit_eV": 3.67, "magnetic_order": "none"}, "notes_on_the_results": {"on_the_method": {"known_error": "In our tests on 35 oxides of early transition metals to which it gave over 4 eV, HSE06's gap was always wider than the measured one, mostly an edge of absorption, by 1.0 eV on average."}}, "run_times": {"this_property": ["HSE06 single point with band energies, 2 runs (13 atoms): 9 s (36 k-points, bands at 2 k-points) and 17 s (48 k-points, bands at 8 k-points) on 16 vCPUs (Intel Xeon).", "HSE06+SOC single point with band energies (13 atoms, 36 k-points, bands at 2 k-points): 53 s on 16 vCPUs (AMD EPYC).", "Together these used 21 vCPU-minutes."]}}